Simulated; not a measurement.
{"step": "Hf(MeCp)2(CH3)* → Hf(MeCp)(CH3)* + (MeCp)*", "abbreviations": {"MeCp": "methylcyclopentadienyl, C6H7"}, "face": "HfSi(210)", "about": "Part of a network of reactions for the thermal atomic layer deposition of HfSi on itself. The slab was cut from the crystal at rev-vdW-DF2's lattice (a = 6.878, b = 3.778, c = 5.234 Å), and is 6.0 Å thick, with its lowest 42% of atoms held and Si outermost. In rev-vdW-DF2 it had the lowest surface energy of 39 endings of 9 low-index faces that aren't polar, each in its smallest cell, at chemical potentials midway between those of the film's equilibria with its two neighbouring solids. In rev-vdW-DF2's tests of this slab with Cl, CO and an adatom, a finer k-mesh than the energies' moved an energy of adsorption by up to 0.004 eV (0.2%), a wider cell (where the site was the same) by 0.009 eV (0.5%), and more held layers by 0.07 eV (4.1%), where the percentages are of those energies' mean size.", "method": "Plane-wave PAW DFT in our DFT code. rev-vdW-DF2 made the structures and vibrations, from starts that learned potentials proposed, and r²SCAN+rVV10, optB88-vdW and RPBE are single points on those structures. optB88-vdW is close kin to rev-vdW-DF2, so their agreement shows little, and RPBE has no dispersion, so it binds large fragments too weakly. A star marks what is adsorbed. Each fragment is alone in its cell on a clean face, where a film that grows is crowded and rough. Energies are electronic, with no zero-point energy unless they say so. The slab is Hf48Si48, with its lowest 40 atoms held, in a cell of 2.14 nm² by 25 Å, with a dipole correction. Its k-mesh is 2×2 shifted for structures and 2×2 shifted for energies, which are extrapolated from a Gaussian smearing of 0.2 eV. Each energy had a search for lower electronic states. rev-vdW-DF2's also tested for a magnet, and the other methods have spin only where it found one. Wavenumbers are with the slab held still, so by the reduced mass the stretch of a bond to one of its atoms is too low, by up to about half where that atom is much the lighter. Reactants and products are each at their lowest found, and apart, from runs that aren't among those timed here. Atoms count as bonded within 1.22 times the sum of their covalent radii plus 0.1 Å, and hollows of different stacking aren't told apart.", "search": "The learned potential PET-MAD began 32 scans, and refined the lowest, which it also tried at 24 other places. Another learned potential climbed from 32 copies of the lowest tops. DFT tried 1 of the lowest paths, and a lower one may exist. Moves between sites and conformers are taken to be faster than the step. One calculator jumped between all these structures, which is the likely cause of any warning on its trajectory's energy.", "known_errors": ["Against 15 barriers of small molecules on Ru, Rh, Ir and NiAl, derived from measurements (three are those of functionals that match molecular beams, one of them RPBE), the mean absolute error was 0.41 eV (46% of the mean size) in rev-vdW-DF2, 0.50 (55%) in r²SCAN+rVV10, 0.35 (39%) in optB88-vdW and 0.16 (18%) in RPBE. On average rev-vdW-DF2 put the 7 from the gas 0.56 eV (77%) too low, the 5 splittings on the surface 0.29 eV (31%) too low and the 3 recombinations 0.28 eV (22%) too high. In rev-vdW-DF2, 29 differences between them of over 0.2 eV (0.87 on average) were 58% off, and 86% had the right sign. So rev-vdW-DF2 missed our pass mark (0.2 eV and 25%, with differences under 50% off and 85% right in sign). RPBE met it. Trends between faces are barely tested. No measured case had a halogen, a precursor or a large ligand, or was on Mo or a silicide.", "In all 26 whole reactions that were checked against tabulated enthalpies (of metal halides, carbonyls and RuO₄), all four methods put the way from the gaseous precursor to the film too far uphill, by a mean 1.6 to 1.9 eV a molecule (47% to 57% of the mean size). Their spread doesn't show this error, and how it's shared among the steps is unknown.", "A random 162 steps were searched again on PET-MAD alone, about three times as hard and from another seed. In rev-vdW-DF2 its top was over 0.1 eV lower (about 14% of a typical barrier) in 24, and that much higher in 11. Only 10 of the lower ones were converged saddles that lead to the products, and those were at most 0.5 eV lower.", "As a test of the program alone, VASP made r²SCAN+rVV10 single points on the same structures for 1099 steps of smaller fragments without spin. Its barriers differed from our DFT code's by a mean 0.004 eV (0.6% of their mean size), and by at most 0.03."], "outcome": "The top is a saddle that was converged on DFT's forces, with a negative curvature along its mode. DFT relaxations from its two sides gave the structures before and after it. Those could stop at 0.05 eV/Å, so either may be a shelf and no true minimum.", "top_above_the_reactants_eV": {"rev-vdW-DF2": 0.35, "r²SCAN+rVV10": 0.37, "optB88-vdW": 0.31, "RPBE": 0.3, "range": "0.07 eV, 21% of their mean size (0.06 eV without RPBE)"}, "reaction_energy_eV": {"rev-vdW-DF2": -0.48, "r²SCAN+rVV10": -0.41, "optB88-vdW": -0.46, "RPBE": -0.84, "range": "0.43 eV, 79% of their mean size (0.07 eV without RPBE)", "signs": "agree"}, "rates": {"about": "By transition-state theory, at kT/h over the highest in free energy of the top and the two sides, with no tunnelling, diffusion or count of equivalent paths. Where two fragments meet, a constant is per site, and is to be multiplied by both coverages. The adsorbate's atoms vibrate harmonically on a rigid slab, with imaginary modes and those under 50 cm⁻¹ raised to that, which understates the entropy of what is loosely bound.", "°C": [200, 300, 400], "forward": {"rev-vdW-DF2_zero_point_change_to_the_top_eV": -0.02, "rev-vdW-DF2_prefactor_over_the_top_at_300_°C_per_s": "6.4e+12", "log10_rate_constant_per_s": {"rev-vdW-DF2": [9.2, 9.8, 10.3], "r²SCAN+rVV10": [9.0, 9.7, 10.2], "optB88-vdW": [9.6, 10.2, 10.6], "RPBE": [9.8, 10.3, 10.7], "range": [0.8, 0.6, 0.5], "range_without_RPBE": [0.6, 0.5, 0.4]}}, "backward": {"rev-vdW-DF2_zero_point_change_to_the_top_eV": -0.05, "rev-vdW-DF2_prefactor_over_the_top_at_300_°C_per_s": "2.4e+12", "log10_rate_constant_per_s": {"rev-vdW-DF2": [4.0, 5.5, 6.5], "r²SCAN+rVV10": [4.6, 6.0, 7.0], "optB88-vdW": [4.6, 6.0, 7.0], "RPBE": [0.9, 2.9, 4.3], "range": [3.7, 3.1, 2.7], "range_without_RPBE": [0.6, 0.5, 0.5]}}}, "in_rev-vdW-DF2": {"apart": {"Hf(MeCp)2(CH3)*": "Hf to 3 Hf and 2 Si; C to 1 Hf (×3); H to 1 Hf (×2)", "Hf(MeCp)(CH3)*": "Hf to 3 Hf and 2 Si; C to 1 Hf (×2); H to 1 Hf", "(MeCp)*": "C to 1 Hf (×5)"}, "along_the_path": {"before": {"eV_against_the_top_on_the_structures_mesh": -0.2, "parting_Hf1–C24_Å": 2.5, "bonded": "Hf to 3 Hf and 2 Si; C to 1 Hf (×4); H to 1 Hf (×2)"}, "top": {"eV_against_the_top_on_the_structures_mesh": 0.0, "parting_Hf1–C24_Å": 2.85, "bonded": "Hf to 3 Hf and 2 Si; C to 1 Hf (×4); H to 1 Hf (×2)"}, "after": {"eV_against_the_top_on_the_structures_mesh": -0.85, "parting_Hf1–C24_Å": 4.16, "bonded": "Hf to 3 Hf and 2 Si; C to 1 Hf (×6); H to 1 Hf"}}, "at_the_top": {"bonds_to_the_slab_Å": {"Hf1–Si(s)": [2.66, 2.67], "Hf1–Hf(s)": [3.3, 3.54, 3.54], "C2–Hf(s)": [2.54], "H3–Hf(s)": [2.17], "C17–Hf(s)": [2.77], "H18–Hf(s)": [2.28], "C28–Hf(s)": [2.52], "C30–Hf(s)": [2.52]}, "own_bonds_Å": {"Hf1–C2": 2.33, "Hf1–C10": 2.54, "C6–C10": 1.49, "Hf1–C11": 2.53, "C10–C11": 1.42, "Hf1–C13": 2.54, "C11–C13": 1.43, "Hf1–C15": 2.53, "C13–C15": 1.41, "Hf1–C17": 2.49, "C10–C17": 1.44, "C15–C17": 1.44, "C19–C23": 1.49, "Hf1–C24": 2.85, "C23–C24": 1.42, "C24–C26": 1.42, "C26–C28": 1.42, "C23–C30": 1.42, "C28–C30": 1.44}, "bader_charge_e": -0.14, "bader_charges_e": {"Hf1": 1.68, "C2": -0.56, "C6": 0.03, "C10": -0.11, "C11": -0.15, "C13": -0.15, "C15": -0.15, "C17": -0.29, "C19": 0.02, "C23": -0.05, "C24": -0.18, "C26": -0.09, "C28": -0.2, "C30": -0.2}, "work_function_eV": {"clean": 4.4, "with_it": 3.74}, "d_band_centre_of_the_bonded_atoms_when_clean_eV": 1.39, "largest_move_of_a_slab_atom_Å": 0.42, "wavenumbers_cm-1": "68i 47 57 65 74 81 99 103 103 118 141 154 156 162 172 259 262 269 281 282 301 329 340 345 380 511 575 586 593 601 614 622 675 691 725 779 785 811 821 828 836 873 891 929 933 960 961 995 998 1002 1014 1020 1036 1057 1072 1193 1203 1217 1221 1262 1314 1318 1325 1350 1359 1363 1374 1383 1395 1401 1409 1420 1426 1440 1465 1467 2611 2800 2855 2878 2886 2947 2961 2995 3014 3014 3017 3115 3120 3125 3132 3134 3142", "structure_Å": "Hf1 0.00 0.00 1.69; C2 -0.77 2.13 2.22; H3 -1.42 2.95 1.78; H4 -0.01 2.71 2.76; H5 -1.47 1.73 2.98; C6 2.82 1.80 2.96; H7 2.37 2.59 3.59; H8 3.87 1.67 3.28; H9 2.87 2.18 1.93; C10 2.06 0.52 3.08; C11 1.01 0.28 3.99; H12 0.60 1.02 4.68; C13 0.62 -1.09 3.90; H14 -0.15 -1.58 4.50; C15 1.41 -1.71 2.92; H16 1.39 -2.75 2.62; C17 2.29 -0.71 2.36; H18 3.25 -0.93 1.85; C19 -4.27 0.67 2.79; H20 -5.36 0.68 2.67; H21 -3.84 1.38 2.05; H22 -4.03 1.09 3.79; C23 -3.72 -0.71 2.64; C24 -2.36 -1.10 2.85; H25 -1.64 -0.47 3.37; C26 -2.26 -2.50 2.64; H27 -1.36 -3.11 2.72; C28 -3.56 -3.00 2.34; H29 -3.83 -4.05 2.28; C30 -4.46 -1.88 2.37; H31 -5.55 -1.93 2.36; Si(s) 0.43 0.16 -0.93; Hf(s) -0.35 -2.42 -0.86; Hf(s) 2.66 -1.13 -0.35; Hf(s) -0.98 2.45 -0.29; Si(s) -1.91 -0.12 -0.17; Hf(s) -3.67 -2.12 -0.02"}}, "notes": ["Whatever has over nine atoms other than H is in a wider cell than the rest. Each energy is taken against its own cell's clean slab."], "run_times": ["a search for a fragment's poses with the learned potential PET-MAD (127 atoms): 1,501 s on 16 vCPUs (Intel Xeon).", "a search for a step's saddles with the learned potential PET-MAD (127 atoms): 2,874 s on 16 vCPUs (AMD EPYC).", "rev-vdW-DF2 search for a saddle and its ends in our DFT code, with the learned potential PET-MAD choosing the steps (127 atoms): 5,501 s on 16 vCPUs (Intel Xeon).", "rev-vdW-DF2 relaxation of a slab in our DFT code (96 atoms): 89 s on 16 vCPUs (AMD EPYC).", "rev-vdW-DF2 single point on a slab in our DFT code, with a search for lower electronic states, 3 runs (96 to 127 atoms): 130 to 747 s each on 16 vCPUs (AMD EPYC, Intel Xeon).", "r²SCAN+rVV10 single point on a slab in our DFT code, with a search for lower electronic states, 2 runs (96 to 127 atoms): 327 to 553 s each on 16 vCPUs (Intel Xeon).", "optB88-vdW single point on a slab in our DFT code, with a search for lower electronic states, 2 runs (96 to 127 atoms): 138 to 337 s each on 16 vCPUs (Intel Xeon).", "RPBE single point on a slab in our DFT code, with a search for lower electronic states, 2 runs (96 to 127 atoms): 66 to 97 s each on 16 vCPUs (AMD EPYC).", "searches for saddles and their ends with a learned potential, and not DFT (127 atoms): 45 s on one shared H100.", "rev-vdW-DF2 force constants of an adsorbate by finite differences in our DFT code, 6 runs (127 atoms): 1,222 to 4,064 s each on 16 vCPUs (AMD EPYC, Intel Xeon)."]}